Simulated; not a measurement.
{"formula": "LaOs4B4", "space_group": "P4_2/n", "property": "surface energy and work function", "of": {"face": "(1 1 0)", "termination": "half a plane of La, with B at 0.63 Å beneath it as cut"}, "method": {"name": "r²SCAN on a slab", "program": "dft", "known_error": "In our r²SCAN tests, work functions were 0.2 eV too low on average and up to 0.7 (37 faces of 16 crystals), and five elements' mean surface energies within 21% of measurement; compounds' are untested."}, "notes": ["The surface stress is rough: in our test on one face of a metal, it went from 0.8 to 1.9 N/m with the mesh and the thickness.", "The cut leaves half of one plane on each side, and a face that ends in a whole plane can have very different values.", "The slab is bare and stoichiometric. A learned potential (PET-OMat) chose its cut and starting positions, from which r²SCAN relaxed it. A reconstruction may have been missed, and no other thickness was tried.", "The values leave out spin–orbit coupling."], "structure": {"origin_choice": 2, "cell": {"a": 7.642, "c": 3.983}, "sites": [["La", "2a", 0.25, 0.25, 0.25], ["Os", "8g", 0.105, 0.6443, 0.1411], ["B", "8g", 0.031, 0.9143, 0.1416]], "relaxed_in": "r²SCAN", "starting_structure": "a calculated one from the Materials Project", "slab": {"atoms": 72, "thickness_A": 10.8, "surface_cell": {"a": 7.97, "b": 10.81, "gamma": 90.0}}}, "values": {"surface_energy_J_per_m2": 2.19, "work_function_eV": 2.97, "tensile_surface_stress_averaged_over_directions_N_per_m": 0.5, "outer_atoms_move_out_from_slab_middle_A": {"La": -0.2}}, "ground_state": {"method": "r²SCAN", "program": "dft", "energy_above_hull_meV_per_atom": 0, "magnetic_order": "none"}, "notes_on_the_results": {"notes": ["The cut breaks 18.6 La–B (2.94 to 3.09 Å), 18.6 La–Os (3.23 to 3.24 Å), 9.3 Os–B (2.16 Å), 4.6 B–B (1.79 Å), 4.6 La–La (3.98 Å) and 4.6 Os–Os (2.95 Å) bonds per nm², besides 9.3 La–B (3.47 Å) contacts, for the two new faces together.", "Another cut of this face gives 2.26 J/m², as the mean of its two sides."]}, "run_times": {"this_property": ["The learned potential PET-OMat, first guess at the structure, which DFT may not use (18 atoms): 8 s on 4 vCPUs (Intel Xeon).", "The learned potential PET-OMat, screening and relaxations of candidate slabs, 3 runs (at most 112 atoms): from 86 s (1 face) to 7.7 min (13 faces) on 16 vCPUs (AMD EPYC), summing to 11 min.", "r²SCAN relaxation in a fixed cell, 5 runs (cell with vacuum): from 46 s (54 atoms, 25 k-points, 7 steps) to 1.9 min (72 atoms, 25 k-points, 8 steps) on 16 vCPUs, summing to 6.5 min.", "r²SCAN single point, 10 runs: from 21 s (18 atoms, 1,088 k-points) to 2.4 min (72 atoms, 56 k-points, cell with vacuum) on 16 vCPUs (AMD EPYC), summing to 9.7 min.", "Together these used 7.2 vCPU-hours.", "These runs were for 5 cuts of its faces together."]}}